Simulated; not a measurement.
{"formula": "Mn3Cl7F", "space_group": "Cm", "property": "relaxed structure and formation energy", "method": {"name": "r²SCAN+U+rVV10 (U = 1.7 eV on Mn)", "program": "dft", "known_error": "On oxides and halides with a U in our tests, it missed measured formation enthalpies by 0.03 eV per atom and volumes by 2% on average. Its competing phases and elements may have used any of our builds. Put on one zero, their energies agreed within 0.13 meV per atom in nine of ten, but about one magnetic run in fifty ended in another state."}, "notes": ["A learned potential took the relaxation's first steps, and DFT finished it. No distortion of lower symmetry was looked for, except any that an order of spins or orbitals brings, so the crystal may be unstable against one.", "The hull is built from a list of measured and predicted phases of these elements, in the same method. Most of those were relaxed by a learned potential and then loosely by DFT, which in a few left the potential's cell as it was.", "The energies of the metals with a U, and of O₂, F₂ and Cl₂, each have a shift that is fitted to measured formation enthalpies.", "In our tests on fluorides of Cr and Co, the method favoured the metal's higher valence by about 0.2 eV per metal atom, which bears on the energy above the hull.", "A label such as Mn1 counts that element's sites, in the structure's order.", "The formation energy is relative to Mn's fitted energy, Cl₂'s fitted energy and F₂'s fitted energy.", "Our list of phases has no other structure of this formula, so none was compared.", "r²SCAN+U+rVV10 can choose the wrong magnetic order, or give one to a crystal that really has none."], "caution": "Some of these results are doubtful; see the notes after them.", "values": {"formation_energy_eV_per_atom": -1.495, "energy_above_hull_meV_per_atom": 46, "band_gap_eV": 0.0, "states_at_fermi_level_per_eV_per_atom": 0.06, "unenhanced_sommerfeld_coefficient_mJ_per_K2_per_mol_of_atoms": 0.15, "density_g_per_cm3": 3.0, "volume_Å3_per_atom": 21.74, "magnetic_order": "ferromagnetic", "kind_of_order_is_decided_in_this_method": false, "net_moment_μB_per_formula_unit": 13.0, "dimensions_of_bonding": 2, "is_polar": true, "nearest_neighbours_Å": {"Mn–F": 2.13, "Mn–Cl": 2.29}, "neighbours": {"Mn1 and Mn2": "1 F at 2.13 to 2.19 Å and 5 Cl at 2.29 to 2.57 Å [MnFCl₅ octahedron, uneven bonds, angles 80 to 104°]", "Cl1, Cl2, Cl4 and Cl5": "2 Mn at 2.29 to 2.53 Å (90 to 97° apart)", "Cl3": "3 Mn (1 at 2.52 and 2 at 2.57 Å)", "F": "3 Mn (1 at 2.13 and 2 at 2.19 Å)"}, "shortest_distances_of_other_pairs_Å": {"Mn–Mn": 3.4}, "lowest_mixture_of_other_formulas": [{"formula": "MnCl3", "space_group": "P-1", "share_of_atoms": 0.606, "formation_energy_eV_per_atom": -1.253, "structure_is_by_analogy": true}, {"formula": "MnCl2", "space_group": "R-3m", "share_of_atoms": 0.273, "formation_energy_eV_per_atom": -1.635, "structure_is_from": "the Materials Project"}, {"formula": "MnF3", "space_group": "C2/c", "share_of_atoms": 0.121, "formation_energy_eV_per_atom": -2.769, "structure_is_from": "the Materials Project"}], "energy_above_that_mixture_meV_per_atom": 46}, "structure": {"cell": {"a": 12.038, "b": 7.02, "c": 7.942, "beta": 134.55}, "sites": [["Mn", "2a", 0, 0, 0], ["Mn", "4b", 0.2481, 0.2458, 0.0102], ["Cl", "2a", 0.4352, 0, 0.2336], ["Cl", "2a", 0.566, 0, 0.7902], ["Cl", "2a", 0.9604, 0, 0.272], ["Cl", "4b", 0.2113, 0.2494, 0.256], ["Cl", "4b", 0.2872, 0.2508, 0.7661], ["F", "2a", 0.0907, 0, 0.847]], "relaxed_in": "r²SCAN+U+rVV10 (U = 1.7 eV on Mn)", "before_relaxation": {"source": "a calculated one from the Alexandria database", "space_group": "Cm", "cell": {"a": 12.338, "b": 7.166, "c": 8.428, "beta": 131.4}, "sites": [["Mn", "2a", 0, 0, 0], ["Mn", "4b", 0.2477, 0.2457, 0.0087], ["Cl", "2a", 0.4205, 0, 0.2145], ["Cl", "2a", 0.5801, 0, 0.8068], ["Cl", "2a", 0.9462, 0, 0.2445], ["Cl", "4b", 0.1963, 0.2493, 0.2271], ["Cl", "4b", 0.299, 0.2513, 0.7891], ["F", "2a", 0.099, 0, 0.8619]]}}, "notes_on_the_results": {"notes": ["The states at the Fermi level are averaged over about 0.1 eV. Its bands overlap so little that this average may be what gives it most of them, so they and the Sommerfeld coefficient are only rough.", "Through its 5 Cl and 1 F, each Mn shares edges with 4 Mn.", "The strongest bonds, judged by their lengths, form layers, and the shortest contact between those is Cl–Cl at 3.47 Å.", "The magnetic order is undecided, since the lowest states are too close to rank with confidence.", "The gap depends on the order: in r²SCAN+U+rVV10 and on the same k-points, another state, with opposed spins and no net moment, has a gap of 0.50 eV.", "Occupations of the d shells' natural orbitals, out of 1 for each spin, with U = 1.7 eV on Mn: Mn1, majority 1.00 × 3, 0.99 × 2 and minority 0.10, 0.09, 0.03, 0.02 × 2; Mn2, majority 1.00 × 2, 0.99 × 2, 0.63 and minority 0.24, 0.13, 0.08, 0.05, 0.03.", "The electrons with a U may settle in several states, and this is the lowest that a search found in this cell.", "Any gap is under 0.05 eV, as the valence and conduction bands touch or nearly do. They are at most 0.03 eV apart.", "The crystal comes out as a metal with its U, which suits insulators: a U favours moments, and an order of charges or orbitals that would open a gap can be missed."]}, "run_times": {"relaxation_and_ground_state": ["The learned potential PET-OMat, first guess at the structure, which DFT may not use (11 atoms): 8 s on 4 vCPUs (Intel Xeon).", "r²SCAN+U+rVV10 single point, 4 runs (11 atoms, spin-polarised): from 23 s (24 k-points, light settings) to 34 s (45 k-points) on 4 vCPUs (Intel Xeon), summing to 1.8 min.", "r²SCAN+U+rVV10 single point, 22 runs (spin-polarised, light settings): from 5 s (11 atoms, 4×4×4 k-mesh) to 32 s (22 atoms, 48 k-points) on 16 vCPUs, summing to 4.5 min.", "r²SCAN+U+rVV10 search for the lowest filling of the orbitals, 2 runs (11 atoms, spin-polarised, light settings): 48 s (16 k-points) and 70 s (2×2×2 k-mesh) on 4 vCPUs (Intel Xeon).", "r²SCAN+U+rVV10 relaxation, 9 runs (spin-polarised): from 15 s (11 atoms, 96 k-points, 7 steps) to 77 s (22 atoms, 192 k-points, 2 steps) on 16 vCPUs, summing to 6.1 min.", "r²SCAN+U+rVV10 single point with band energies, 3 runs (11 atoms, 384 k-points, spin-polarised): from 40 s (bands at 271 k-points) to 51 s (bands at 11 k-points) on 16 vCPUs, summing to 2.3 min.", "Together these used 3.7 vCPU-hours."]}}